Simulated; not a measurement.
{"formula": "CsAlThSe4", "space_group": "P2_1/m", "property": "relaxed structure and formation energy", "method": {"name": "r²SCAN+rVV10", "program": "our DFT code"}, "notes": ["A learned potential took the relaxation's first steps, and DFT finished it. No distortion of lower symmetry was looked for, except any that an order of spins or orbitals brings, so the crystal may be unstable against one.", "The values with spin–orbit coupling rest on a further run, with no atom moved. All the others leave it out. In our tests on ThN and ThTe, the coupling raised the formation energy by 0.01 eV per atom in our DFT code, but by 0.06 and 0.03 in VASP.", "The hull is built from a list of measured and predicted phases of these elements, in the same method. Most of those were relaxed by a learned potential and then loosely by DFT, which in a few left the potential's cell as it was.", "In our tests the cohesive energies of Th to Cm missed by up to 1 eV per atom.", "A label such as Se1 counts that element's sites, in the structure's order.", "The formation energy is relative to bcc Cs, fcc Al, fcc Th and trigonal Se.", "Our list of phases has no other structure of this formula, so none was compared.", "Thorium has no stable isotope, so this crystal is radioactive.", "The gap in r²SCAN+rVV10 is typically 20 to 30% too narrow, by our tests."], "structure": {"cell": {"a": 6.768, "b": 6.989, "c": 9.749, "beta": 109.74}, "sites": [["Cs", "2e", 0.2497, 0.25, 0.4435], ["Al", "2e", 0.717, 0.25, 0.8308], ["Th", "2e", 0.2678, 0.25, 0.9481], ["Se", "2e", 0.9137, 0.25, 0.674], ["Se", "2e", 0.9378, 0.25, 0.0775], ["Se", "4f", 0.4771, 0.5099, 0.7977]], "relaxed_in": "r²SCAN+rVV10", "before_relaxation": {"source": "a calculated one from the Alexandria database", "space_group": "P2_1/m", "cell": {"a": 6.854, "b": 7.081, "c": 9.971, "beta": 108.79}, "sites": [["Cs", "2e", 0.2427, 0.25, 0.4421], ["Al", "2e", 0.7245, 0.25, 0.838], ["Th", "2e", 0.2701, 0.25, 0.9497], ["Se", "2e", 0.9244, 0.25, 0.6836], ["Se", "2e", 0.9428, 0.25, 0.0783], ["Se", "4f", 0.4843, 0.5084, 0.8041]]}}, "values": {"formation_energy_eV_per_atom": -1.642, "energy_above_hull_meV_per_atom": 23, "cohesive_energy_eV_per_atom": 4.74, "band_gap_eV": 2.22, "gap_is_direct": false, "least_direct_gap_eV": 2.42, "density_g_per_cm3": 5.42, "volume_Å3_per_atom": 31.0, "magnetic_order": "none", "formation_energy_with_spin_orbit_eV_per_atom": -1.641, "band_gap_with_spin_orbit_eV": 2.18, "least_direct_gap_with_spin_orbit_eV": 2.39, "dimensions_of_bonding": 3, "is_polar": false, "nearest_neighbours_Å": {"Al–Se": 2.34, "Th–Se": 2.91, "Cs–Se": 3.48}, "neighbours": {"Cs": "9 Se at 3.48 to 4.29 Å and 1 Al at 4.02 Å [2 more Se at 4.97 Å]", "Al": "4 Se (1 at 2.34, 1 at 2.36 and 2 at 2.38 Å) [AlSe₄ tetrahedron, angles 99 to 115°]", "Th": "8 Se (6 at 2.91 to 3.01 and 2 at 3.74 Å) and 2 Al at 3.51 and 3.59 Å [1 more Se at 4.28 Å]", "Se1": "1 Al at 2.34 Å, 1 Th at 2.93 Å and 4 Cs (1 at 3.70, 2 at 3.73 and 1 at 4.29 Å)", "Se2": "1 Al at 2.36 Å, 3 Th (1 at 2.91 and 2 at 3.74 Å) and 1 Cs at 3.48 Å", "Se3": "1 Al at 2.38 Å, 2 Th at 2.98 and 3.01 Å and 2 Cs at 3.74 and 3.83 Å"}, "lowest_mixture_of_other_formulas": [{"formula": "CsAlSe2", "space_group": "C2/c", "share_of_atoms": 0.571, "formation_energy_eV_per_atom": -1.388, "structure_is_from": "OQMD"}, {"formula": "ThSe2", "space_group": "Pnma", "share_of_atoms": 0.429, "formation_energy_eV_per_atom": -2.036, "structure_is_from": "the Materials Project"}], "energy_above_that_mixture_meV_per_atom": 23}, "notes_on_the_results": {"notes": ["Through its 4 Se, Al shares edges with 4 Th. Through its 8 Se, Th shares edges with 4 Al and 4 Th, and corners with 2 Th. That count leaves out Cs.", "No moments survive from a start with parallel spins.", "The band gap is indirect, from Γ to a point near k = (0.45, 0, −0.18). The least direct gap lies at a point near k = (0.33, 0, −0.11). Here k is in the reciprocal axes of the conventional cell."], "on_the_method": {"known_error": "On compounds with a large volume per atom in our tests, it missed measured formation enthalpies by 0.06 eV per atom and volumes by 1.7% on average. Its competing phases and elements may have used any of our builds. Put on one zero, their energies agreed within 0.13 meV per atom in nine of ten, but about one magnetic run in fifty ended in another state."}}, "run_times": {"relaxation_and_ground_state": ["The learned potential PET-MAD, first guess at the structure, which DFT may not use (14 atoms): 10 s on 4 vCPUs (Intel Xeon).", "Our DFT code, r²SCAN+rVV10 single point, 2 runs (14 atoms): 15 s (18 k-points) and 20 s (24 k-points, spin-polarised) on 4 vCPUs (Intel Xeon).", "Our DFT code, r²SCAN+rVV10 single point (14 atoms, 90 k-points): 11 s on 16 vCPUs (Intel Xeon).", "Our DFT code, r²SCAN+rVV10 relaxation (14 atoms, 24 k-points, 7 steps): 18 s on 16 vCPUs (Intel Xeon).", "Our DFT code, r²SCAN+rVV10 single point with band energies, 3 runs (14 atoms, 24 k-points): from 6 s (bands at 20 k-points) to 50 s (bands at 71 k-points) on 16 vCPUs, summing to 63 s.", "Our DFT code, r²SCAN+rVV10 single point with band energies (14 atoms, 24 k-points, bands at 10 k-points): 27 s on 4 vCPUs (Intel Xeon).", "Our DFT code, r²SCAN+rVV10+SOC single point with band energies (14 atoms, 18 k-points, bands at 15 k-points): 26 s on 16 vCPUs (Intel Xeon).", "Together these used 36 vCPU-minutes."]}}